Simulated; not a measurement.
{"formula": "TiVGeN", "space_group": "P-3m1", "property": "magnetic ordering temperature, exchange couplings and magnons", "method": {"name": "r²SCAN linear response, with a classical Monte Carlo", "program": "The DFT code and UppASD 6.0.2"}, "notes": ["The spins are turned slightly, with all the electrons free to relax, and the energy is mapped on E = −Σ J e·e over pairs of unit vectors, so a positive J favours parallel spins.", "The response is on a k-mesh of 972 points, with 92 empty bands and a smearing of 0.1 eV.", "The Curie–Weiss temperature is much rougher than an ordering temperature, and can have the wrong sign where couplings compete.", "A coupling's neighbours are the number of such pairs that an atom of its first site has, on average."], "caution": "Some of these results are doubtful; see the notes after them.", "values": {"neel_temperature_K": 192, "mean_field_temperature_K": 374, "curie_weiss_temperature_K": -399, "model_keeps_the_order": true, "magnon_bandwidth_meV": 220, "fastest_magnon_speed_km_per_s": 59, "mean_spins_with_what_they_induce_μB": {"V": 0.94}, "chief_couplings": [{"pair": "V–V", "distance_Å": 2.69, "neighbours": 3, "spins": "opposed", "J_meV": -28.1}, {"pair": "V–V", "distance_Å": 3.03, "neighbours": 6, "spins": "parallel", "J_meV": -0.8}, {"pair": "V–V", "distance_Å": 4.05, "neighbours": 3, "spins": "opposed", "J_meV": -3.2}, {"pair": "V–V", "distance_Å": 5.05, "neighbours": 6, "spins": "opposed", "J_meV": -2.1}, {"pair": "V–V", "distance_Å": 6.05, "neighbours": 6, "spins": "parallel", "J_meV": -1.2}, {"pair": "V–V", "distance_Å": 6.62, "neighbours": 6, "spins": "opposed", "J_meV": 1.0}, {"pair": "V–V", "distance_Å": 10.51, "neighbours": 3, "spins": "opposed", "J_meV": -0.15}]}, "structure": {"cell": {"a": 3.025, "c": 12.403}, "sites": [["Ti", "2d", "1/3", "2/3", 0.0922], ["V", "2d", "1/3", "2/3", 0.4177], ["Ge", "2d", "1/3", "2/3", 0.7414], ["N", "1a", 0, 0, 0], ["N", "1b", 0, 0, 0.5]], "relaxed_in": "r²SCAN", "starting_structure": "a calculated one from the Open Quantum Materials Database"}, "ground_state": {"method": "r²SCAN", "program": "dft", "energy_above_hull_meV_per_atom": 95, "magnetic_order": "antiferromagnetic"}, "notes_on_the_results": {"notes": ["With all its spins parallel, the crystal lies 9.7 meV per spin above this order in r²SCAN, which is far less than in the model. So its spins don't follow the model, and none of these values can be relied on.", "In this calculation it is a metal.", "All of one atom's couplings add up to: V +96.7 meV. In such a sum each counts as positive where it favours this order. The model fades them out between 7 and 14 Å, and each sum is of the faded ones, though the chief couplings are given whole. In the model, parallel spins lie 100 meV per spin above this order, with the structure held.", "This order isn't quite stable in the model, but cooling it in UppASD finds nothing that is lower by a thousandth of its energy.", "In one direction its order has next to no stiffness, since its layers or chains are hardly coupled or since couplings cancel, and a lone layer or chain of such spins never quite orders. So the Monte Carlo's figure is only an estimate: the temperature at which the order spreads across the finite sample that was simulated, or across one of its layers. Whether and where the real crystal orders would depend on its anisotropy and on quantum fluctuations, which are left out. In at least one direction its spins are joined only by pairs over 10.5 Å apart, whose couplings the model mostly or wholly fades out, so the metal's own may be stronger.", "The magnons are from linear spin-wave theory without anisotropy. The long waves' speed in the slowest direction couldn't be settled. The higher magnons would be broadened by the electrons' spin flips. The model holds these small moments at a fixed size, so its magnons may be far off.", "Moments this small change their size as they turn, which the model leaves out, so the temperatures may be wrong by a factor of two or more.", "The remaining notes are on the crystal's structure and ground state.", "DFT often gives a metal weak moments that the real one lacks, so this one's may not be real."]}, "run_times": {"this_property": ["r²SCAN single point (8 atoms, 225 k-points, spin-polarised, light settings): 11 s on 4 vCPUs (AMD EPYC).", "r²SCAN single point with exchange couplings (8 atoms, 972 k-points, spin-polarised): 11 min on 16 vCPUs (AMD EPYC).", "UppASD, classical Heisenberg Monte Carlo temperature scan with the model's ground state and spin waves (2 spins and 233 couplings per cell, supercells of some thousands of spins): 34 s on 16 vCPUs (AMD EPYC).", "Together these used 3.1 vCPU-hours."]}}